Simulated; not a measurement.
{"material": "amorphous SiO₂/largely crystalline HfO₂ with an oxide layer of 50% B and 50% Ra", "family": "dipole layers between amorphous silica and largely crystalline hafnia", "design": {"dopant": "Ra", "codopant": "B", "share": 50}, "added_cations_1e14_per_cm2": {"B": 3.63, "Ra": 3.63}, "method": "Learned potentials made this structure. NEP89 quenched the two films, and PET-MAD relaxed them, and then, with every mass set to 25 u, melted the middle of the stack at 5000 K, held it at 3200 K for 4.5 ps, cooled it to 1400 K in 9 ps and then to 100 K, and relaxed it. r²SCAN at 500 eV (PAW, Γ point, dipole correction) then relaxed it for up to 12 steps, towards 0.12 eV/Å. Atoms tagged 0 stayed where the potentials put them, and those tagged 2 moved as one body. The undoped stacks' and crystalline oxides' values were calculated beforehand in the DFT code, with the same PAW files. A threshold shift is the vacuum step of a blank, which is the same stack with a layer of HfO₂, less this stack's.", "check_against_measurements": "This method missed its check: for six elements, differences between mean shifts were 0.32 V off, where 0.25 was allowed and predicting no change gives 0.44. That supports a large change's direction, and not its size. The other quantities are unchecked. No measured shift was compared for B. No measured shift was compared for Ra.", "limits": "There is no silicon channel, gate metal or fixed charge, and the layer was put at the interface by hand. The potentials have no explicit long-range electrostatics. PET-MAD's energies favour large dipoles more than r²SCAN's do, so it probably exaggerates differences between layers. The slab's free faces can set its gap. The melt's height is fixed by an assumed volume for each oxide, which the added thickness mostly repeats.", "note": "This is one small glass. Its step scatters from glass to glass by 0.6 to 1.2 V, depending on the layer, so only the mean of many is a prediction. A state's shares are as the DFT code divides it among the atoms, and another division would give other shares.", "zero_of_the_shifts": "The blank only adds HfO₂ to HfO₂, which should shift nothing, yet its vacuum step lies 0.26 ± 0.05 V from that of the stack with no layer, for an unknown cause. So the zero of these shifts is unsure by about that much, and those from the blank were mostly more negative than the measured ones.", "threshold_shift_of_all_cells_V": {"mean": -0.933, "standard_error": 0.08, "cells": 128, "mean_from_the_stack_with_no_layer": -0.669}, "r2SCAN": {"vacuum_step_hafnia_less_silica_eV": -0.971, "slab_gap_eV": 4.35, "highest_filled_state_shares": {"O": 0.96, "Si": 0.0, "Hf": 0.04, "B": 0.0, "Ra": 0.0}, "lowest_empty_state_shares": {"O": 0.43, "Si": 0.0, "Hf": 0.56, "B": 0.0, "Ra": 0.01}, "threshold_shift_V": 0.02, "largest_force_left_eV_per_angstrom": 0.69, "dopants": {"B": {"effective_coordination_number": 3.17, "oxygen_bond_angstrom": 1.397, "share_of_its_oxygens_on_Si": 0.3, "share_of_its_oxygens_on_Hf": 0.6}, "Ra": {"effective_coordination_number": 6.24, "oxygen_bond_angstrom": 2.812, "share_of_its_oxygens_on_Si": 0.32, "share_of_its_oxygens_on_Hf": 0.64}}, "Si_O_Si_bridges": 45, "oxygens_on_one_Si": 6, "O_O_bonds": 0}, "structure_from_the_learned_potentials": {"cell_angstrom": [10.5, 10.5, 29.0], "elements": "O O O O Si O O Si O O O Si O O Si O O Si O O O O O O O O O O Si O Si O Si O O Si O Si O O O O Si O Si O O Si O O Si Si Si O O Si O O O O O Si Si O Si Si O Si Si Si O O O O O O O O O O Hf Hf Hf Hf Hf O Hf O O Hf Hf O O O O O O O O Hf O O O Hf Hf O Hf O O Hf Hf O Hf O O Hf O O O O O O Hf O O Hf Hf Hf O O Hf Hf Hf O Hf O O O O O O O O O B O O B B Ra Ra O B O O O O Ra Ra O O O", "tags": "010000101011000010001100101101100111011101101010101010001111111000110110212121212221211122121222221122121221111222212111122112112111222211111221111111111111111111", "positions_angstrom": [[1.927, 1.31, 7.473], [8.493, 9.658, 12.354], [3.949, 4.829, 5.702], [0.362, 1.265, 5.352], [1.901, 1.433, 5.84], [4.692, 8.739, 5.218], [9.832, 7.726, 13.588], [2.369, 4.428, 5.832], [10.136, 3.587, 11.733], [0.579, 6.617, 7.276], [2.312, 8.223, 10.124], [7.462, 6.207, 10.756], [9.398, 4.539, 7.053], [5.057, 4.369, 7.903], [8.849, 8.543, 5.898], [2.846, 0.21, 5.326], [0.926, 10.38, 9.424], [0.757, 1.27, 8.59], [10.086, 7.746, 5.176], [2.122, 8.178, 5.697], [1.271, 1.595, 12.039], [8.962, 5.786, 11.271], [7.41, 8.107, 5.265], [7.438, 3.297, 8.278], [5.442, 2.681, 9.896], [5.612, 6.641, 6.512], [7.707, 7.166, 9.465], [0.625, 9.282, 11.783], [5.364, 5.053, 6.472], [1.17, 5.638, 11.705], [2.705, 5.126, 11.805], [6.166, 9.104, 7.336], [8.04, 3.655, 6.801], [2.858, 3.658, 11.165], [0.098, 4.965, 9.388], [8.707, 8.337, 9.06], [9.86, 1.13, 7.785], [10.16, 2.048, 12.152], [3.639, 1.198, 10.964], [1.277, 2.376, 9.643], [2.357, 2.89, 5.278], [8.162, 9.762, 9.699], [9.945, 9.149, 12.885], [6.804, 4.389, 5.991], [2.301, 2.187, 10.898], [1.598, 4.3, 7.288], [4.814, 8.066, 9.522], [5.981, 8.136, 6.028], [6.474, 0.662, 11.293], [1.528, 5.65, 5.077], [5.209, 1.171, 10.343], [9.491, 1.085, 6.198], [6.131, 3.872, 9.053], [8.904, 10.156, 5.746], [3.611, 9.394, 7.524], [0.962, 7.053, 5.759], [3.269, 4.915, 13.347], [10.181, 8.073, 9.699], [6.703, 6.898, 11.933], [9.138, 1.294, 11.126], [6.624, 4.946, 10.135], [8.02, 0.093, 11.089], [3.761, 7.78, 10.744], [8.875, 8.168, 7.472], [4.966, 9.235, 8.415], [0.256, 5.11, 7.791], [3.682, 6.162, 11.054], [10.326, 5.02, 10.988], [3.306, 9.262, 5.924], [0.909, 8.977, 10.2], [5.178, 0.164, 9.121], [8.444, 2.309, 5.978], [2.488, 6.628, 23.861], [5.578, 8.796, 16.21], [2.484, 1.379, 23.864], [9.892, 0.773, 15.964], [5.985, 9.068, 23.919], [5.837, 10.445, 20.218], [4.232, 1.418, 21.909], [0.308, 9.197, 16.952], [9.486, 5.257, 22.389], [4.236, 2.671, 23.493], [0.737, 7.92, 23.491], [9.23, 2.378, 17.381], [7.734, 7.921, 23.491], [7.862, 0.962, 17.693], [1.108, 6.506, 19.71], [0.133, 10.021, 14.137], [7.735, 1.421, 21.908], [0.736, 2.67, 23.492], [0.702, 9.709, 19.523], [2.486, 9.069, 23.923], [2.674, 5.352, 20.278], [0.737, 4.142, 22.103], [0.732, 1.42, 21.907], [2.486, 3.82, 23.921], [9.484, 6.625, 23.861], [7.733, 6.67, 21.906], [0.655, 4.976, 18.464], [3.788, 8.177, 16.896], [5.984, 6.627, 23.861], [9.486, 3.816, 23.914], [5.176, 6.348, 17.109], [2.488, 0.007, 22.394], [10.135, 7.795, 15.539], [5.985, 1.378, 23.864], [5.985, 5.257, 22.39], [7.861, 3.776, 17.35], [6.639, 2.577, 19.499], [8.319, 7.402, 20.006], [1.79, 5.067, 16.91], [7.735, 9.394, 22.103], [5.986, 0.007, 22.394], [9.486, 9.065, 23.914], [5.986, 3.819, 23.918], [7.613, 0.844, 19.67], [4.233, 6.668, 21.904], [8.281, 7.557, 16.056], [3.577, 9.927, 17.895], [2.378, 0.177, 20.267], [3.526, 4.18, 17.89], [4.235, 4.142, 22.104], [4.235, 7.919, 23.491], [9.482, 10.468, 20.288], [9.274, 2.696, 19.316], [7.736, 2.671, 23.492], [6.809, 7.719, 17.353], [4.371, 5.754, 19.006], [4.236, 9.392, 22.104], [9.362, 5.481, 20.319], [7.771, 4.25, 19.372], [4.051, 9.469, 19.76], [9.487, 0.007, 22.392], [0.739, 9.393, 22.105], [2.486, 5.256, 22.391], [7.735, 4.143, 22.102], [0.611, 3.143, 16.536], [0.428, 0.728, 18.065], [7.661, 6.242, 18.58], [2.16, 8.269, 19.874], [0.579, 6.169, 15.817], [9.486, 1.375, 23.864], [0.735, 6.668, 21.907], [2.944, 8.232, 15.194], [3.436, 3.822, 14.228], [5.936, 5.118, 20.129], [4.835, 7.782, 19.097], [0.074, 0.023, 16.941], [1.392, 2.738, 15.491], [5.381, 2.349, 16.966], [3.094, 10.276, 13.614], [10.146, 7.942, 19.454], [10.483, 0.896, 14.606], [7.523, 8.835, 18.879], [4.096, 8.498, 12.128], [1.34, 1.549, 14.85], [9.751, 1.731, 13.696], [1.703, 2.748, 19.729], [5.429, 6.849, 13.889], [2.549, 6.696, 17.884], [2.314, 3.743, 15.158], [4.446, 3.019, 14.366]]}, "structure_after_r2SCAN": {"cell_angstrom": [10.5, 10.5, 29.0], "elements": "O O O O Si O O Si O O O Si O O Si O O Si O O O O O O O O O O Si O Si O Si O O Si O Si O O O O Si O Si O O Si O O Si Si Si O O Si O O O O O Si Si O Si Si O Si Si Si O O O O O O O O O O Hf Hf Hf Hf Hf O Hf O O Hf Hf O O O O O O O O Hf O O O Hf Hf O Hf O O Hf Hf O Hf O O Hf O O O O O O Hf O O Hf Hf Hf O O Hf Hf Hf O Hf O O O O O O O O O B O O B B Ra Ra O B O O O O Ra Ra O O O", "tags": "010000101011000010001100101101100111011101101010101010001111111000110110212121212221211122121222221122121221111222212111122112112111222211111221111111111111111111", "positions_angstrom": [[1.927, 1.31, 7.473], [8.367, 9.734, 12.198], [3.949, 4.829, 5.702], [0.362, 1.265, 5.352], [1.901, 1.433, 5.84], [4.692, 8.739, 5.218], [9.7, 7.883, 13.556], [2.369, 4.428, 5.832], [9.976, 3.694, 11.64], [0.579, 6.617, 7.276], [2.161, 8.19, 10.134], [7.349, 6.293, 10.718], [9.398, 4.539, 7.053], [5.057, 4.369, 7.903], [8.849, 8.543, 5.898], [2.846, 0.21, 5.326], [0.927, 10.405, 9.438], [0.757, 1.27, 8.59], [10.086, 7.746, 5.176], [2.122, 8.178, 5.697], [1.14, 1.75, 12.045], [8.871, 5.93, 11.187], [7.41, 8.107, 5.265], [7.438, 3.297, 8.278], [5.372, 2.717, 9.848], [5.612, 6.641, 6.512], [7.555, 7.288, 9.443], [0.537, 9.436, 11.823], [5.364, 5.053, 6.472], [1.034, 5.747, 11.699], [2.554, 5.219, 11.86], [6.166, 9.104, 7.336], [8.04, 3.655, 6.801], [2.739, 3.775, 11.174], [0.067, 5.019, 9.374], [8.603, 8.42, 9.042], [9.86, 1.13, 7.785], [10.008, 2.166, 12.069], [3.546, 1.302, 10.957], [1.23, 2.421, 9.613], [2.357, 2.89, 5.278], [8.042, 9.88, 9.563], [9.779, 9.292, 12.85], [6.804, 4.389, 5.991], [2.211, 2.289, 10.906], [1.598, 4.3, 7.288], [4.71, 8.113, 9.562], [5.981, 8.136, 6.028], [6.4, 0.76, 11.236], [1.528, 5.65, 5.077], [5.105, 1.22, 10.319], [9.491, 1.085, 6.198], [6.125, 3.883, 9.045], [8.904, 10.156, 5.746], [3.611, 9.394, 7.524], [0.962, 7.053, 5.759], [2.979, 4.975, 13.436], [10.039, 8.184, 9.766], [6.556, 6.916, 11.902], [9.07, 1.373, 10.99], [6.597, 4.981, 10.097], [7.923, 0.199, 10.968], [3.632, 7.891, 10.79], [8.875, 8.168, 7.472], [4.966, 9.235, 8.415], [0.256, 5.11, 7.791], [3.591, 6.286, 11.237], [10.216, 5.132, 10.954], [3.306, 9.262, 5.924], [0.81, 9.034, 10.256], [5.105, 0.182, 9.114], [8.444, 2.309, 5.978], [1.651, 7.116, 23.794], [4.8, 9.035, 15.881], [1.647, 1.867, 23.797], [9.246, 1.04, 15.868], [5.149, 9.556, 23.853], [5.059, 10.923, 20.149], [3.396, 1.906, 21.843], [-0.408, 9.614, 17.212], [8.65, 5.745, 22.323], [3.399, 3.16, 23.427], [-0.1, 8.408, 23.424], [8.506, 2.705, 17.276], [6.898, 8.409, 23.424], [7.101, 1.345, 17.652], [0.335, 6.953, 19.548], [-0.253, 10.216, 14.158], [6.898, 1.909, 21.842], [-0.101, 3.158, 23.425], [-0.193, 10.123, 19.458], [1.65, 9.557, 23.856], [1.844, 5.831, 20.232], [-0.099, 4.63, 22.036], [-0.105, 1.908, 21.841], [1.65, 4.308, 23.854], [8.648, 7.113, 23.795], [6.896, 7.158, 21.84], [-0.138, 5.364, 18.386], [3.124, 8.552, 16.934], [5.147, 7.115, 23.794], [8.649, 4.304, 23.848], [4.49, 6.816, 17.114], [1.652, 0.495, 22.328], [9.999, 8.192, 15.501], [5.149, 1.866, 23.797], [5.149, 5.745, 22.324], [7.184, 4.119, 17.134], [5.78, 3.105, 19.368], [7.392, 7.703, 19.842], [1.096, 5.317, 16.887], [6.899, 9.882, 22.037], [5.149, 0.495, 22.327], [8.65, 9.553, 23.848], [5.15, 4.307, 23.851], [6.812, 1.415, 19.637], [3.397, 7.156, 21.838], [7.978, 8.153, 15.887], [3.117, 10.455, 17.794], [1.541, 0.599, 20.19], [2.841, 4.518, 17.892], [3.399, 4.63, 22.037], [3.399, 8.407, 23.425], [8.606, 10.947, 20.227], [8.426, 3.118, 19.22], [6.9, 3.16, 23.425], [6.327, 8.114, 16.992], [3.603, 6.153, 18.923], [3.399, 9.88, 22.038], [8.425, 5.872, 20.23], [7.015, 4.683, 19.112], [3.248, 9.955, 19.705], [8.651, 0.495, 22.325], [-0.097, 9.881, 22.038], [1.65, 5.744, 22.324], [6.899, 4.631, 22.036], [-0.046, 3.42, 16.47], [-0.399, 1.237, 18.062], [7.031, 6.612, 18.217], [1.295, 8.747, 19.625], [-0.014, 6.352, 15.706], [8.649, 1.863, 23.797], [-0.102, 7.156, 21.84], [1.669, 8.719, 15.585], [2.871, 3.827, 14.255], [5.296, 5.762, 20.028], [3.801, 8.201, 19.092], [-0.652, 0.42, 16.98], [0.818, 2.953, 15.52], [4.536, 2.417, 17.001], [2.82, 10.518, 13.736], [9.248, 8.341, 19.572], [10.038, 1.096, 14.595], [6.636, 9.123, 18.652], [3.879, 8.718, 12.127], [0.854, 1.715, 14.973], [9.445, 1.896, 13.562], [0.906, 3.194, 19.725], [5.153, 6.998, 13.798], [1.816, 6.998, 17.812], [1.758, 3.938, 15.174], [3.67, 2.807, 14.335]]}, "run_times": ["melt and quench of 2 cells with the learned potential PET-MAD, 64 runs (162 atoms): 3,363 to 5,382 s each on 4 vCPUs (AMD EPYC).", "r²SCAN relaxation, 128 runs (162 atoms): 277 to 1,927 s each on 16 vCPUs (AMD EPYC, Intel Xeon).", "HSE06 single point, 4 runs (162 atoms): 402 to 919 s each on 16 vCPUs (AMD EPYC, Intel Xeon)."]}